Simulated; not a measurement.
{"material": "LaInO₃/Ba₀.₅Sr₀.₅ZrO₃ on LaInO₃(001)", "family": "junctions of perovskite oxides", "design": {"substrate": "LaInO3", "face": "001", "first": "LaInO3", "second": "Ba0.5Sr0.5ZrO3"}, "junction": "LaInO₃/Ba₀.₅Sr₀.₅ZrO₃ on LaInO₃(001)", "structure": "perovskite", "substrate": "LaInO₃", "face": "(001)", "method": {"program": "dft", "version": "0.2.0 for most permittivities and relaxations of superlattices", "settings": "PAW at 520 eV. Each layer is relaxed in r²SCAN as a strained bulk crystal. Its band edges are those of a dielectric-dependent hybrid, which is PBE0 with its share of exact exchange set once to the inverse of the layer's electronic permittivity in r²SCAN. r²SCAN adds the shifts from a finer k-mesh and from spin–orbit coupling. The potentials at the atoms of an r²SCAN superlattice line up the two layers, whose middles are held while the interfaces relax, and the barriers are the mean of its two interfaces'."}, "check_against_measurements": {"summary": "The barrier for holes was compared with five measured junctions (Schafranek et al., 2011; Treske et al., 2015; Baniecki et al., 2017; Kim et al., 2019; Hoffmann et al., 2026), which are too few for a verdict. Two of the five are photoemission values that their authors think 0.3 and 0.4 eV too small, and two more junctions were left out since laboratories disagree. Its mean error was 0.58 eV in a value, more than the measured values' mean size of 0.34 eV, and 0.43 eV in a change between two junctions, which beats predicting no change (0.73 eV) only through one of the five. Two barriers calculated as 1.1 eV were measured as 0.16 and 0.30 eV, and one calculated as −0.54 eV as 0.15 eV. HSE06, which hadn't been chosen beforehand, did better on the same five, with 0.37 eV in a value and 0.16 eV in a change. The barrier for electrons did worse than predicting no change, with a mean error of 1.2 eV on six junctions, whose values were derived from valence offsets and gaps, or from tunnelling fits that their authors call underestimates (Kim et al., 2017 and 2019; Cho et al., 2021). Alloys and the gaps are unchecked.", "properties": {"barrier for holes": {"bar": "missed, with too few cases, an error in a change of 0.43 eV, against a bar of 0.35 and 0.73 for predicting no change, and an error in a value of 0.58 eV, against a bar of 0.17", "least_change_taken_as_resolved": "0.75 eV"}}, "failed": {"barrier for electrons": "an error in a change of 0.83 eV, against a bar of 0.13 and 0.27 for predicting no change"}}, "warnings": "An alloy is one small ordered cell, the interfaces are undoped, and the atoms don't vibrate. Whether a layer could be grown, or would relax its strain, separate or take another structure, is untested. Each bulk layer keeps a centre of inversion, so a ferroelectric is calculated unpolarised. The superlattice's free planes can polarise. In five junctions with a titanate, barring their moves in the plane changed the r²SCAN line-up by up to 0.05 eV. Relaxed in the DFT code's r²SCAN, eleven alloys' lattice constants lay from 0.1% below to 0.8% above the interpolated ones, so an alloy's strains can be out by that much. Two B cations in equal amounts are in rock-salt order, whose gap may be far from a random alloy's. The layers share an AO plane at one interface and a BO₂ plane at the other, and the barriers are the mean of the two. Those planes leave no charge even where the cations' valences differ, so any electron gas is left out.", "definitions": "The barrier for electrons is the second layer's conduction edge less the first's, and that for holes is the first's valence edge less the second's. Of the four methods, the last is the result, and the only one that the check against measurements speaks of. The substrate only sets the lattice in the plane. Strain is positive under tension, against a lattice that in an alloy is interpolated linearly between calculated ones.", "barriers_from_the_first_layer_into_the_second_eV": {"r²SCAN": {"electrons": 0.079, "holes": 0.394}, "HSE06": {"electrons": 0.169, "holes": 0.468}, "dielectric-dependent hybrid": {"electrons": 0.214, "holes": 0.503}, "that hybrid with spin–orbit coupling": {"electrons": 0.206, "holes": 0.507}}, "calculated_alignment": "straddling (type I)", "layers": [{"material": "LaInO₃", "is_an_ordered_model_of_an_alloy": false, "strains_along_the_cell_vectors_in_the_plane_percent": [0.0, 0.0], "principal_strains_in_the_plane_percent": [-0.0, -0.0], "strain_along_the_growth_percent": -0.03, "mean_bonds_A": {"In–O": 2.169}, "mean_B_O_B_angles_degrees": {"in the plane": 145.2, "across the plane": 142.3}, "electronic_permittivity_r2scan": 4.48, "share_of_exact_exchange": 0.223, "orbitals_of_the_edges_r2scan": {"valence": {"O 2p": 0.937, "In 4d": 0.052, "La 4f": 0.008}, "conduction": {"O 2s": 0.246, "O 2p": 0.161, "In 5s": 0.34, "La 5s": 0.021, "La 6s": 0.221, "La 4f": 0.008}}, "gap_eV": {"r²SCAN": 3.483, "HSE06": 4.299, "dielectric-dependent hybrid": 4.78, "that hybrid with spin–orbit coupling": 4.78}, "structure_before_relaxing_A": {"symbols": ["O", "O", "O", "O", "O", "O", "O", "O", "O", "O", "O", "O", "In", "In", "In", "In", "La", "La", "La", "La"], "cell": [[5.839, 0.0, 0.0], [0.0, 5.839, 0.0], [0.0, 0.0, 8.257]], "positions": [[1.313775, 1.605725, -0.20644], [4.233275, 1.313775, 0.20644], [1.605725, 4.525225, -0.20644], [4.525225, 4.233275, 0.20644], [0.291929, 0.0, 2.06425], [2.627571, 2.9195, 2.06425], [1.313775, 1.605725, 4.33494], [4.233275, 1.313775, 3.92206], [1.605725, 4.525225, 4.33494], [4.525225, 4.233275, 3.92206], [-0.291929, 0.0, 6.19275], [3.211429, 2.9195, 6.19275], [0.0, 0.0, 0.0], [2.9195, 2.9195, 0.0], [0.0, 0.0, 4.1285], [2.9195, 2.9195, 4.1285], [2.9195, 0.0, 2.06425], [0.0, 2.9195, 2.06425], [2.9195, 0.0, 6.19275], [0.0, 2.9195, 6.19275]]}, "structure_after_relaxing_A": {"symbols": ["O", "O", "O", "O", "O", "O", "O", "O", "O", "O", "O", "O", "In", "In", "In", "In", "La", "La", "La", "La"], "cell": [[5.839, 0.0, 0.0], [0.0, 5.839, 0.0], [0.0, 0.0, 8.254455]], "positions": [[1.163292, 1.755191, 7.760958], [4.082792, 1.164309, 0.493497], [1.756208, 4.674691, 7.760958], [4.675708, 4.083809, 0.493497], [0.657483, 0.253598, 2.063614], [2.262017, 3.173098, 2.063614], [1.163292, 1.755191, 4.620725], [4.082792, 1.164309, 3.63373], [1.756208, 4.674691, 4.620725], [4.675708, 4.083809, 3.63373], [5.181517, -0.253598, 6.190842], [3.576983, 2.665902, 6.190842], [0.0, 0.0, 0.0], [2.9195, 2.9195, 0.0], [0.0, 0.0, 4.127228], [2.9195, 2.9195, 4.127228], [2.993059, -0.274889, 2.063614], [-0.073559, 2.644611, 2.063614], [2.845941, 0.274889, 6.190842], [0.073559, 3.194389, 6.190842]]}}, {"material": "Ba₀.₅Sr₀.₅ZrO₃", "is_an_ordered_model_of_an_alloy": true, "strains_along_the_cell_vectors_in_the_plane_percent": [-0.7, -0.7], "principal_strains_in_the_plane_percent": [-0.7, -0.7], "strain_along_the_growth_percent": 0.59, "mean_bonds_A": {"Zr–O": 2.097}, "mean_B_O_B_angles_degrees": {"in the plane": 163.2, "across the plane": 163.3}, "electronic_permittivity_r2scan": 4.37, "share_of_exact_exchange": 0.229, "orbitals_of_the_edges_r2scan": {"valence": {"O 2p": 0.996}, "conduction": {"O 2p": 0.02, "Zr 4d": 0.98}}, "gap_eV": {"r²SCAN": 3.956, "HSE06": 4.936, "dielectric-dependent hybrid": 5.497, "that hybrid with spin–orbit coupling": 5.492}, "structure_before_relaxing_A": {"symbols": ["O", "O", "O", "O", "O", "O", "O", "O", "O", "O", "O", "O", "Zr", "Zr", "Zr", "Zr", "Ba", "Sr", "Ba", "Sr"], "cell": [[5.839, 0.0, 0.0], [0.0, 5.839, 0.0], [0.0, 0.0, 8.349982]], "positions": [[1.313775, 1.605725, -0.208764], [4.233275, 1.313775, 0.208764], [1.605725, 4.525225, -0.208764], [4.525225, 4.233275, 0.208764], [0.29193, 0.0, 2.087496], [2.62757, 2.9195, 2.087496], [1.313775, 1.605725, 4.383755], [4.233275, 1.313775, 3.966227], [1.605725, 4.525225, 4.383755], [4.525225, 4.233275, 3.966227], [-0.29193, 0.0, 6.262487], [3.21143, 2.9195, 6.262487], [0.0, 0.0, 0.0], [2.9195, 2.9195, 0.0], [0.0, 0.0, 4.174991], [2.9195, 2.9195, 4.174991], [2.9195, 0.0, 2.087496], [0.0, 2.9195, 2.087496], [2.9195, 0.0, 6.262487], [0.0, 2.9195, 6.262487]]}, "structure_after_relaxing_A": {"symbols": ["O", "O", "O", "O", "O", "O", "O", "O", "O", "O", "O", "O", "Zr", "Zr", "Zr", "Zr", "Ba", "Sr", "Ba", "Sr"], "cell": [[5.839, 0.0, 0.0], [0.0, 5.839, 0.0], [0.0, 0.0, 8.363812]], "positions": [[1.278726, 1.64079, 8.062804], [4.227248, 1.307743, 0.002617], [1.611752, 4.531257, 8.361195], [4.560274, 4.19821, 0.301008], [0.168494, 0.256604, 2.090953], [2.659933, 2.754329, 2.090953], [1.278726, 1.64079, 4.482914], [4.227248, 1.307743, 4.179289], [1.611752, 4.531257, 4.184523], [4.560274, 4.19821, 3.880898], [5.670506, -0.256604, 6.272859], [3.179067, 3.084671, 6.272859], [0.0, 0.0, -0.0], [2.9195, 2.9195, -0.0], [0.0, 0.0, 4.181906], [2.9195, 2.9195, 4.181906], [2.961931, -0.043226, 2.090953], [0.05152, 2.866023, 2.090953], [2.877069, 0.043226, 6.272859], [-0.05152, 2.972977, 6.272859]]}}], "superlattice": {"thicknesses_A": {"Ba₀.₅Sr₀.₅ZrO₃": 23.0, "LaInO₃": 26.8}, "atoms_held": [1, 3, 6, 8, 11, 14, 17, 20, 23, 26, 29, 31, 34, 36, 39, 42, 45, 48, 51, 53, 56, 59, 63, 66, 70, 73, 76, 79, 82, 85, 89, 92, 95, 98, 102, 105, 108, 111, 115, 118], "structure_before_relaxing_A": {"symbols": ["O", "O", "O", "O", "O", "O", "O", "O", "O", "O", "O", "O", "O", "O", "O", "O", "O", "O", "O", "O", "O", "O", "O", "O", "O", "O", "O", "O", "O", "O", "O", "O", "O", "Zr", "Zr", "Zr", "Zr", "Zr", "Zr", "Zr", "Zr", "Zr", "Zr", "Zr", "Ba", "Ba", "Ba", "Sr", "Sr", "Sr", "Ba", "Ba", "Sr", "Sr", "Sr", "O", "O", "O", "O", "O", "O", "O", "O", "O", "O", "O", "O", "O", "O", "O", "O", "O", "O", "O", "O", "O", "O", "O", "O", "O", "O", "O", "O", "O", "O", "O", "O", "O", "O", "O", "O", "O", "O", "O", "In", "In", "In", "In", "In", "In", "In", "In", "In", "In", "In", "In", "In", "La", "La", "La", "La", "La", "La", "La", "La", "La", "La", "La", "La", "La"], "cell": [[5.839, 0.0, 0.0], [0.0, 5.839, 0.0], [0.0, 0.0, 49.827462]], "positions": [[1.278726, 1.64079, 49.526454], [1.278726, 1.64079, 8.062804], [1.278726, 1.64079, 16.426616], [4.227248, 1.307743, 8.366429], [4.227248, 1.307743, 16.730241], [1.611752, 4.531257, 49.824845], [1.611752, 4.531257, 8.361195], [1.611752, 4.531257, 16.725007], [4.560274, 4.19821, 8.66482], [4.560274, 4.19821, 17.028632], [0.168494, 0.256604, 2.090953], [0.168494, 0.256604, 10.454765], [0.168494, 0.256604, 18.818577], [2.659933, 2.754329, 2.090953], [2.659933, 2.754329, 10.454765], [2.659933, 2.754329, 18.818577], [1.278726, 1.64079, 4.482914], [1.278726, 1.64079, 12.846726], [1.278726, 1.64079, 21.210538], [4.227248, 1.307743, 4.179289], [4.227248, 1.307743, 12.543101], [4.227248, 1.307743, 20.906913], [1.611752, 4.531257, 4.184523], [1.611752, 4.531257, 12.548335], [1.611752, 4.531257, 20.912147], [4.560274, 4.19821, 3.880898], [4.560274, 4.19821, 12.24471], [4.560274, 4.19821, 20.608522], [5.670506, 5.582396, 6.272859], [5.670506, 5.582396, 14.636671], [3.179067, 3.084671, 6.272859], [3.179067, 3.084671, 14.636671], [3.179067, 3.084671, 23.000483], [0.0, 0.0, -0.0], [0.0, 0.0, 8.363812], [0.0, 0.0, 16.727624], [2.9195, 2.9195, 8.363812], [2.9195, 2.9195, 16.727624], [0.0, 0.0, 4.181906], [0.0, 0.0, 12.545718], [0.0, 0.0, 20.90953], [2.9195, 2.9195, 4.181906], [2.9195, 2.9195, 12.545718], [2.9195, 2.9195, 20.90953], [2.961931, 5.795774, 2.090953], [2.961931, 5.795774, 10.454765], [2.961931, 5.795774, 18.818577], [0.05152, 2.866023, 2.090953], [0.05152, 2.866023, 10.454765], [0.05152, 2.866023, 18.818577], [2.877069, 0.043226, 6.272859], [2.877069, 0.043226, 14.636671], [5.78748, 2.972977, 6.272859], [5.78748, 2.972977, 14.636671], [5.78748, 2.972977, 23.000483], [1.163292, 1.755191, 24.5706], [1.163292, 1.755191, 32.825054], [1.163292, 1.755191, 41.07951], [4.082792, 1.164309, 25.557594], [4.082792, 1.164309, 33.812048], [4.082792, 1.164309, 42.066503], [4.082792, 1.164309, 0.493497], [1.756208, 4.674691, 24.5706], [1.756208, 4.674691, 32.825054], [1.756208, 4.674691, 41.07951], [4.675708, 4.083809, 25.557594], [4.675708, 4.083809, 33.812048], [4.675708, 4.083809, 42.066503], [4.675708, 4.083809, 0.493497], [0.657483, 0.253598, 27.12771], [0.657483, 0.253598, 35.382166], [0.657483, 0.253598, 43.63662], [2.262017, 3.173098, 27.12771], [2.262017, 3.173098, 35.382166], [2.262017, 3.173098, 43.63662], [1.163292, 1.755191, 29.684822], [1.163292, 1.755191, 37.939276], [1.163292, 1.755191, 46.193732], [4.082792, 1.164309, 28.697826], [4.082792, 1.164309, 36.952282], [4.082792, 1.164309, 45.206736], [1.756208, 4.674691, 29.684822], [1.756208, 4.674691, 37.939276], [1.756208, 4.674691, 46.193732], [4.675708, 4.083809, 28.697826], [4.675708, 4.083809, 36.952282], [4.675708, 4.083809, 45.206736], [5.181517, 5.585402, 23.000484], [5.181517, 5.585402, 31.254938], [5.181517, 5.585402, 39.509394], [5.181517, 5.585402, 47.763848], [3.576983, 2.665902, 31.254938], [3.576983, 2.665902, 39.509394], [3.576983, 2.665902, 47.763848], [0.0, 0.0, 25.064096], [0.0, 0.0, 33.318552], [0.0, 0.0, 41.573007], [2.9195, 2.9195, 25.064096], [2.9195, 2.9195, 33.318552], [2.9195, 2.9195, 41.573007], [2.9195, 2.9195, -0.0], [0.0, 0.0, 29.191324], [0.0, 0.0, 37.44578], [0.0, 0.0, 45.700234], [2.9195, 2.9195, 29.191324], [2.9195, 2.9195, 37.44578], [2.9195, 2.9195, 45.700234], [2.993059, 5.564111, 27.12771], [2.993059, 5.564111, 35.382166], [2.993059, 5.564111, 43.63662], [5.765441, 2.644611, 27.12771], [5.765441, 2.644611, 35.382166], [5.765441, 2.644611, 43.63662], [2.845941, 0.274889, 23.000484], [2.845941, 0.274889, 31.254938], [2.845941, 0.274889, 39.509394], [2.845941, 0.274889, 47.763848], [0.073559, 3.194389, 31.254938], [0.073559, 3.194389, 39.509394], [0.073559, 3.194389, 47.763848]]}, "structure_after_relaxing_A": {"symbols": ["O", "O", "O", "O", "O", "O", "O", "O", "O", "O", "O", "O", "O", "O", "O", "O", "O", "O", "O", "O", "O", "O", "O", "O", "O", "O", "O", "O", "O", "O", "O", "O", "O", "Zr", "Zr", "Zr", "Zr", "Zr", "Zr", "Zr", "Zr", "Zr", "Zr", "Zr", "Ba", "Ba", "Ba", "Sr", "Sr", "Sr", "Ba", "Ba", "Sr", "Sr", "Sr", "O", "O", "O", "O", "O", "O", "O", "O", "O", "O", "O", "O", "O", "O", "O", "O", "O", "O", "O", "O", "O", "O", "O", "O", "O", "O", "O", "O", "O", "O", "O", "O", "O", "O", "O", "O", "O", "O", "O", "In", "In", "In", "In", "In", "In", "In", "In", "In", "In", "In", "In", "In", "La", "La", "La", "La", "La", "La", "La", "La", "La", "La", "La", "La", "La"], "cell": [[5.839, 0.0, 0.0], [0.0, 5.839, 0.0], [0.0, 0.0, 49.827462]], "positions": [[1.233652, 1.639816, 49.352982], [1.278726, 1.64079, 8.062804], [1.27845, 1.629115, 16.435735], [4.227248, 1.307743, 8.366429], [4.244497, 1.329952, 16.819115], [1.696449, 4.646666, 49.392709], [1.611752, 4.531257, 8.361195], [1.600953, 4.523678, 16.650109], [4.560274, 4.19821, 8.66482], [4.539505, 4.204587, 17.020485], [0.266892, 0.180687, 2.083022], [0.168494, 0.256604, 10.454765], [0.262321, 0.167169, 18.825592], [2.536881, 2.869992, 2.115532], [2.659933, 2.754329, 10.454765], [2.559579, 2.868189, 18.835219], [1.269593, 1.618835, 4.49478], [1.278726, 1.64079, 12.846726], [1.349074, 1.607027, 21.270879], [4.234793, 1.318557, 4.074732], [4.227248, 1.307743, 12.543101], [4.236719, 1.290269, 20.694745], [1.574357, 4.508428, 4.29471], [1.611752, 4.531257, 12.548335], [1.716816, 4.613216, 21.269007], [4.527556, 4.209603, 3.897682], [4.560274, 4.19821, 12.24471], [4.639231, 4.159178, 20.544706], [5.630332, 5.607007, 6.277771], [5.670506, 5.582396, 14.636671], [3.194032, 3.048541, 6.273303], [3.179067, 3.084671, 14.636671], [3.427595, 2.754115, 22.928794], [-0.028844, 0.005889, 0.012561], [0.0, 0.0, 8.363812], [0.00013, -0.023103, 16.733196], [2.9195, 2.9195, 8.363812], [2.896319, 2.922057, 16.733288], [-0.007088, -0.020233, 4.192764], [0.0, 0.0, 12.545718], [-0.003746, 0.01784, 20.934128], [2.889877, 2.910783, 4.168322], [2.9195, 2.9195, 12.545718], [2.980295, 2.957473, 20.92811], [2.945853, 5.742002, 2.084427], [2.961931, 5.795774, 10.454765], [2.949888, 5.780266, 18.822994], [-0.003852, 2.799543, 2.175476], [0.05152, 2.866023, 10.454765], [-0.004631, 2.793081, 18.76206], [2.880863, 0.045069, 6.271902], [2.877069, 0.043226, 14.636671], [5.790935, 2.979705, 6.277957], [5.78748, 2.972977, 14.636671], [5.913464, 3.119597, 23.009684], [1.259633, 1.673491, 24.565242], [1.163292, 1.755191, 32.825054], [1.166448, 1.754645, 41.07936], [4.108209, 1.149422, 25.457738], [4.082792, 1.164309, 33.812048], [4.092037, 1.171867, 42.08149], [4.150271, 1.150558, 0.139126], [1.827393, 4.703677, 24.599388], [1.756208, 4.674691, 32.825054], [1.758177, 4.674162, 41.079801], [4.69247, 4.079752, 25.524783], [4.675708, 4.083809, 33.812048], [4.675773, 4.08766, 42.07188], [4.76683, 4.079397, 0.322301], [0.664341, 0.247622, 27.122444], [0.657483, 0.253598, 35.382166], [0.666243, 0.254488, 43.635371], [2.273951, 3.173984, 27.118121], [2.262017, 3.173098, 35.382166], [2.261278, 3.171834, 43.635664], [1.175242, 1.749418, 29.681533], [1.163292, 1.755191, 37.939276], [1.162303, 1.747416, 46.204884], [4.095853, 1.171055, 28.6552], [4.082792, 1.164309, 36.952282], [4.079269, 1.145536, 45.244006], [1.757733, 4.667122, 29.687146], [1.756208, 4.674691, 37.939276], [1.764202, 4.675552, 46.204327], [4.686687, 4.080075, 28.675876], [4.675708, 4.083809, 36.952282], [4.68158, 4.079999, 45.203301], [5.282511, 5.67718, 22.929567], [5.181299, 5.58624, 31.247261], [5.181517, 5.585402, 39.509394], [5.26223, 5.59247, 47.781752], [3.583226, 2.662673, 31.24899], [3.576983, 2.665902, 39.509394], [3.549514, 2.72164, 47.733502], [0.041611, -0.025791, 25.04321], [0.0, 0.0, 33.318552], [0.003766, 0.000141, 41.572634], [2.922412, 2.921204, 25.050062], [2.9195, 2.9195, 33.318552], [2.921515, 2.920509, 41.57213], [2.963326, 2.943875, 0.006737], [0.004505, -0.001907, 29.179661], [0.0, 0.0, 37.44578], [0.019498, -0.016559, 45.694764], [2.930109, 2.921054, 29.180455], [2.9195, 2.9195, 37.44578], [2.910839, 2.922722, 45.693212], [3.00328, 5.56823, 27.083189], [2.993059, 5.564111, 35.382166], [3.003644, 5.563139, 43.643671], [5.779071, 2.639879, 27.102989], [5.765441, 2.644611, 35.382166], [5.765345, 2.641417, 43.639234], [2.882575, 0.282637, 23.060908], [2.843919, 0.274058, 31.248571], [2.845941, 0.274889, 39.509394], [2.88186, 0.286527, 47.764902], [0.081026, 3.194094, 31.243912], [0.073559, 3.194389, 39.509394], [0.060689, 3.148994, 47.794057]]}}, "run_times": ["r²SCAN relaxation of a strained layer in the DFT code, 4 runs (20 atoms): 38 to 165 s each on 16 vCPUs (AMD EPYC, Intel Xeon).", "r²SCAN bands and permittivity of a strained layer in the DFT code, 2 runs (20 atoms): 61 to 223 s each on 16 vCPUs (AMD EPYC, Intel Xeon).", "r²SCAN, HSE06, dielectric-dependent hybrid and spin–orbit levels of a strained layer in the DFT code, 2 runs (20 atoms): 212 to 256 s each on 16 vCPUs (AMD EPYC).", "r²SCAN relaxation of the superlattice (120 atoms): 441 s on 16 vCPUs (Intel Xeon)."]}